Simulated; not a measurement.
{"formula": "Ca2Co3O8", "space_group": "P-1", "property": "dielectric response", "method": {"name": "r²SCAN+U (U = 2.3 eV on Co) finite displacements for the vibrations and the Born charges, by forces and Berry phases, and HSE06 perturbation theory for the electronic permittivity, at 0 K, in its magnetic order and averaged over that order's domains", "program": "dft", "known_error": "In our tests of this method on magnetic insulators in which HSE06 gave a value, most of them with a U, the electronic permittivity was typically 5% from the measured one (12 crystals, whose mean errors reached 10%), and the static one typically 7% (15, many measured at room temperature, whose mean errors reached 21%)."}, "notes": ["Perturbation theory here doesn't take r²SCAN with spin, so the electronic permittivity is HSE06's, on the same structure.", "The indices and the reflectance, at normal incidence, hold well below the gap and above the vibrations, and the polarisability is by Clausius and Mossotti's relation. A single permittivity is a mean over directions, and the single index and the reflectance follow from the mean electronic permittivity. The principal indices are listed lowest first, and the birefringence is their spread.", "Tensors have x along a and y in the plane of a and b, and a Born tensor is that of the atom at its site's listed position, with a row for each direction of the field. An element's sites are numbered in the structure's order.", "The listed frequencies are harmonic, at Γ and transverse, with each degenerate set given once. Stability away from Γ wasn't calculated.", "The remaining notes are on the crystal's structure and ground state.", "In our tests on oxides, the gap in r²SCAN with a U missed measured ones by 0.5 eV on average, and was about as often too wide as too narrow.", "r²SCAN+U can choose the wrong magnetic order, or give one to a crystal that really has none.", "With a U, an order of the d orbitals can distort a crystal far more than it really does."], "caution": "The crystal's structure or ground state is in some doubt; see the notes after the results.", "structure": {"cell": {"a": 4.899, "b": 5.729, "c": 6.114, "alpha": 116.89, "beta": 107.35, "gamma": 90.07}, "sites": [["Ca", "2i", 0.1725, 0.7216, 0.4505], ["Co", "1a", 0, 0, 0], ["Co", "2i", 0.4951, 0.2559, 0.0006], ["O", "2i", 0.1059, 0.6824, 0.8093], ["O", "2i", 0.1153, 0.1237, 0.8021], ["O", "2i", 0.4036, 0.0887, 0.1924], ["O", "2i", 0.4644, 0.5895, 0.2052]], "relaxed_in": "r²SCAN+U (U = 2.3 eV on Co)", "starting_structure": "a calculated one from the Materials Project"}, "values": {"static_permittivity": 11.6, "electronic_permittivity": 5.9, "ionic_permittivity": 5.75, "refractive_index": 2.43, "principal_refractive_indices": [1.974, 2.572, 2.68], "birefringence": 0.705, "reflectance_below_the_gap": 0.174, "electronic_polarisability_Å3_per_formula_unit": 21.3, "static_permittivity_tensor": [[12.4, 0.1, -0.31], [0.1, 13.5, 1.04], [-0.31, 1.04, 9.03]], "electronic_permittivity_tensor": [[6.62, 0, -0.02], [0, 7.15, 0.3], [-0.02, 0.3, 3.93]], "born_charges_e": [{"site": "Ca", "mean": 2.71, "tensor": [[2.18, -0.03, 0.13], [-0.08, 2.18, 0.29], [0, 0.02, 3.77]]}, {"site": "Co1", "mean": 3.47, "tensor": [[5.4, -0.03, -2.19], [0, 3.67, -0.16], [-0.85, 0.28, 1.34]]}, {"site": "Co2", "mean": 3.24, "tensor": [[3.66, -0.08, 0.92], [0.07, 4.74, 0.45], [0.37, 0.38, 1.31]]}, {"site": "O1", "mean": -1.92, "tensor": [[-2.42, 0.62, 0.18], [0.44, -1.75, -0.72], [-0.09, -0.51, -1.59]]}, {"site": "O2", "mean": -2.0, "tensor": [[-2.66, -0.62, -0.34], [-0.54, -1.7, 0.53], [-0.34, 0.29, -1.64]]}, {"site": "O3", "mean": -1.92, "tensor": [[-2.17, 0.01, -0.34], [-0.04, -2.39, 0.07], [-0.12, -0.03, -1.18]]}, {"site": "O4", "mean": -1.84, "tensor": [[-1.28, 0.13, 0.53], [0.16, -2.91, -0.54], [0.61, -0.28, -1.33]]}], "infrared_active_frequencies_cm-1": [185, 204, 235, 292, 303, 348, 358, 404, 439, 468, 481, 527, 548, 577, 596, 620, 648, 666], "permittivity_that_each_adds": [0.38, 0.15, 0.62, 0.81, 0.16, 0.25, 0.06, 0.48, 0.03, 0.33, 0.12, 1.0, 0.54, 0.25, 0.1, 0.17, 0.07, 0.23], "other_optical_frequencies_cm-1": [199, 220, 232, 261, 289, 299, 348, 410, 425, 450, 468, 509, 530, 563, 580, 604, 647, 688], "highest_polar_longitudinal_frequency_cm-1": 745}, "ground_state": {"method": "r²SCAN+U", "program": "dft", "energy_above_hull_meV_per_atom": 40, "magnetic_order": "ferrimagnetic", "kind_of_order_is_decided_in_this_method": false}, "notes_on_the_results": {"notes": ["Of the 5.75 that the ions add to the mean permittivity, 1.00 comes from the vibration at 527 cm⁻¹ (kinetic energy 76% O and 24% Co), 0.81 from that at 292 cm⁻¹ (42% Ca, 39% Co and 19% O) and 0.62 from that at 235 cm⁻¹ (50% Ca, 28% O and 22% Co). The lowest vibration that adds 0.1 or more is at 185 cm⁻¹ (63% Ca, 24% Co and 13% O), and adds 0.38. The polar vibrations' mean frequency, weighted by what each adds and taken over inverse squares, is 332 cm⁻¹.", "The lowest optical vibration's kinetic energy is 63% Ca, 24% Co and 13% O, and the highest one's 96% O.", "The structure's symmetry forbids piezoelectricity.", "For comparison, the crystal was relaxed again and calculated wholly in PBEsol, with a U of 3.32 eV on Co. Its volume there is 1.0% smaller. Its gap on the k-mesh is then 0.99 eV. That gives a mean electronic permittivity of 7.65 and a static one of 13.4, with the lowest vibration at 180 cm⁻¹. That relaxation, and any run in PBEsol with phonons or Berry phases, count in this record's times, but not in its values.", "The remaining notes are on the crystal's structure and ground state.", "The crystal's relaxation began in space group C2/m with 13 atoms in the primitive cell, and didn't keep that symmetry.", "Learned potentials relaxed some other structures of this formula and put them higher, and DFT didn't calculate them, so one may still be lower.", "The magnetic order is undecided, since the lowest states are too close to rank with confidence."]}, "run_times": {"this_property": ["r²SCAN+U finite-difference Γ-point phonons with their ground state (13 atoms, 120 k-points, spin-polarised): 20 min on 16 vCPUs (Intel Xeon).", "r²SCAN+U single point with Berry-phase polarisation, 79 runs (13 atoms, 150 k-points, spin-polarised): 11 to 73 s each on 16 vCPUs, summing to 28 min.", "HSE06 single point (13 atoms, 36 k-points, spin-polarised): 1.8 min on 16 vCPUs (AMD EPYC).", "HSE06 DFPT permittivity and Born charges with their ground state (13 atoms, 36 k-points, further k-points of its own for the field's response, spin-polarised): 7.8 min on 16 vCPUs (Intel Xeon).", "PBEsol+U single point, 4 runs (13 atoms, spin-polarised): from 11 s (36 k-points, light settings) to 21 s (64 k-points) on 4 vCPUs (AMD EPYC), summing to 64 s.", "PBEsol+U search for the lowest filling of the orbitals, 2 runs (13 atoms, 3×3×3 k-mesh, spin-polarised, light settings): 17 to 40 s each on 4 vCPUs (AMD EPYC).", "PBEsol+U relaxation, 2 runs (13 atoms, spin-polarised): 29 s (288 k-points, 2 steps) and 41 s (150 k-points, 9 steps) on 16 vCPUs (AMD EPYC).", "PBEsol+U single point with band energies, 3 runs (13 atoms, 288 k-points, spin-polarised): from 23 s (bands at 30 k-points) to 70 s (bands at 454 k-points) on 16 vCPUs (AMD EPYC), summing to 2.0 min.", "PBEsol+U DFPT Γ-point phonons, permittivity and Born charges with their ground state (13 atoms, 175 k-points, further k-points of its own for the field's response, spin-polarised): 2.3 min on 16 vCPUs (AMD EPYC).", "Together these used 17 vCPU-hours."]}}